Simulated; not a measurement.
{"formula": "Ca4Mn2O7", "space_group": "Cmce", "property": "relaxed structure and formation energy", "method": {"name": "r²SCAN+U (U = 1.7 eV on Mn)", "program": "dft", "known_error": "On oxides and halides with a U in our tests, it missed measured formation enthalpies by 0.03 eV per atom and volumes by 1% on average. Its competing phases and elements may have used any of our builds. Put on one zero, their energies agreed within 0.13 meV per atom in nine of ten, but about one magnetic run in fifty ended in another state."}, "notes": ["A learned potential took the relaxation's first steps, and DFT finished it. No distortion of lower symmetry was looked for, except any that an order of spins or orbitals brings, so the crystal may be unstable against one.", "The hull is built from a list of measured and predicted phases of these elements, in the same method. Most of those were relaxed by a learned potential and then loosely by DFT, which in a few left the potential's cell as it was.", "The energies of the metals with a U, and of O₂, F₂ and Cl₂, each have a shift that is fitted to measured formation enthalpies.", "A label such as O1 counts that element's sites, in the structure's order.", "The formation energy is relative to fcc Ca, Mn's fitted energy and O₂'s fitted energy.", "Our list of phases has no other structure of this formula, so none was compared.", "In our tests on oxides, the gap in r²SCAN with a U missed measured ones by 0.5 eV on average, and was about as often too wide as too narrow.", "r²SCAN+U can choose the wrong magnetic order, or give one to a crystal that really has none."], "caution": "Some of these results are doubtful; see the notes after them.", "structure": {"cell": {"a": 12.224, "b": 5.266, "c": 10.055}, "sites": [["Ca", "16g", 0.1516, 0.2128, 0.1246], ["Mn", "8f", 0, 0.2297, 0.376], ["O", "4a", 0, 0, 0], ["O", "8f", 0, 0.0853, 0.6998], ["O", "16g", 0.1604, 0.2297, 0.3809]], "relaxed_in": "r²SCAN+U (U = 1.7 eV on Mn)", "before_relaxation": {"source": "a calculated one from the Materials Project", "space_group": "Cmce", "cell": {"a": 12.334, "b": 5.422, "c": 10.101}, "sites": [["Ca", "16g", 0.1522, 0.2068, 0.1252], ["Mn", "8f", 0, 0.2323, 0.3753], ["O", "4a", 0, 0, 0], ["O", "8f", 0, 0.0874, 0.693], ["O", "16g", 0.1611, 0.2386, 0.3798]]}}, "values": {"formation_energy_eV_per_atom": -2.821, "energy_above_hull_meV_per_atom": 28, "band_gap_eV": 2.34, "gap_is_direct": false, "least_direct_gap_eV": 2.39, "density_g_per_cm3": 3.92, "volume_Å3_per_atom": 12.45, "magnetic_order": "antiferromagnetic", "kind_of_order_is_decided_in_this_method": true, "net_moment_μB_per_formula_unit": 0.0, "dimensions_of_bonding": 3, "is_polar": false, "nearest_neighbours_Å": {"Mn–O": 1.83, "Ca–O": 2.27}, "neighbours": {"Ca": "7 O at 2.27 to 2.72 Å [1 more O at 3.00 Å]", "Mn": "5 O at 1.83 to 2.02 Å [MnO₅ square pyramid]", "O1": "2 Mn at 1.89 Å (180° apart) and 4 Ca at 2.50 Å", "O2": "2 Mn at 1.83 and 2.02 Å (144° apart) and 2 Ca at 2.27 Å", "O3": "1 Mn at 1.96 Å and 5 Ca at 2.30 to 2.72 Å"}, "shortest_distances_of_other_pairs_Å": {"Ca–Mn": 3.13, "Ca–Ca": 3.36, "Mn–Mn": 3.47}, "lowest_mixture_of_other_formulas": [{"formula": "CaMn2O4", "space_group": "Pbcm", "share_of_atoms": 0.538, "formation_energy_eV_per_atom": -2.469}, {"formula": "CaO", "space_group": "Fm-3m", "share_of_atoms": 0.462, "formation_energy_eV_per_atom": -3.293, "structure_is_from": "the Materials Project"}], "energy_above_that_mixture_meV_per_atom": 28}, "notes_on_the_results": {"notes": ["Through its 7 O, Ca shares a face with 1 Ca, edges with 8 Ca and 4 Mn, and corners with 5 Ca and 1 Mn. Through its 5 O, Mn shares edges with 8 Ca, and corners with 2 Ca and 3 Mn (Mn–O–Mn 144 to 180°).", "The relaxed crystal is itself among the listed phases, one from the Materials Project, and the Materials Project or the COD lists a sample in its space group.", "Occupations of the d shells' natural orbitals, out of 1 for each spin, with U = 1.7 eV on Mn: Mn, majority 1.00, 0.99 × 2, 0.95, 0.44 and minority 0.28, 0.16, 0.12, 0.11, 0.09.", "The electrons with a U may settle in several states, and this is the lowest that a search found in this cell.", "The band gap is indirect, from the zone-boundary point k = (0.5, 0.5, 0) to a point near k = (0.67, 0.27, 0). At their nearest, the two edges' k-points lie 0.29 Å⁻¹ apart. The least direct gap lies at the zone-boundary point k = (0.5, 0.5, 0). Here k is in the reciprocal axes of the conventional cell."]}, "run_times": {"relaxation_and_ground_state": ["The learned potential PET-OMat, first guess at the structure, which DFT may not use (26 atoms): 8 s on 4 vCPUs (AMD EPYC).", "r²SCAN+U single point, 9 runs (26 atoms, spin-polarised): from 16 s to 36 s (both of those: 45 k-points, light settings) on 4 vCPUs (AMD EPYC), summing to 3.6 min.", "r²SCAN+U single point, 10 runs (spin-polarised): from 11 s (26 atoms, 45 k-points, light settings) to 30 s (52 atoms, 24 k-points, light settings) on 16 vCPUs, summing to 3.4 min.", "r²SCAN+U search for the lowest filling of the orbitals, 2 runs (26 atoms, 12 k-points, spin-polarised, light settings): 23 to 44 s each on 4 vCPUs (AMD EPYC).", "r²SCAN+U relaxation, 2 runs (26 atoms, 45 k-points, spin-polarised, 6 steps): 17 to 28 s each on 16 vCPUs (AMD EPYC).", "r²SCAN+U single point with band energies, 3 runs (26 atoms, 108 k-points, spin-polarised): from 34 s (bands at 10 k-points) to 62 s (bands at 24 k-points) on 16 vCPUs, summing to 2.5 min.", "Together these used 2.1 vCPU-hours."]}}